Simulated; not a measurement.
{"formula": "BaRh2O6", "space_group": "P-31m", "property": "electric field gradients and quadrupole couplings", "method": {"name": "r²SCAN", "program": "dft", "known_error": "In our tests on 74 crystals, none a known magnet or with a U, 83 quadrupole couplings lay typically 10% from the measured ones, but small ones can be far off, and in four salts with nearly degenerate d orbitals Fe's Mössbauer splittings were mostly 1.6 to 3 times too large."}, "notes": ["The gradients are for atoms at rest. Vzz is the tensor's principal value of largest size. A coupling is the size of eQVzz/h, for the isotope's tabulated quadrupole moment Q (Stone, IAEA, INDC(NDS)-0833, 2021).", "The gradients are those of the magnetic state, whose order, uneven filling of the orbitals or slight distortion can give a site a gradient or an asymmetry that the structure's symmetry forbids. Where it makes a site's atoms differ, the largest is given. An NQR line leaves out the hyperfine field of that order, which would split it.", "The remaining notes are on the crystal's structure and ground state.", "Without a U, r²SCAN can turn an insulating oxide or halide with moments into a metal.", "r²SCAN can give a metal moments that are too large, or that the real one lacks, and can choose the wrong order."], "caution": "Some of these results are doubtful; see the notes after them.", "values": {"sites": {"Ba": {"Vzz_1e21_V_per_m2": -2.26, "asymmetry": 0.0, "isotope": "137Ba", "quadrupole_coupling_size_MHz": 12.9, "highest_NQR_line_MHz": 6.44}, "Rh": {"Vzz_1e21_V_per_m2": -14.8, "asymmetry": 0.0}, "O": {"Vzz_1e21_V_per_m2": -7.05, "asymmetry": 0.32, "Vzz_axis": "at 74° to its shortest bond (to Rh)", "isotope": "17O", "quadrupole_coupling_size_MHz": 4.37, "highest_NQR_line_MHz": 1.28}}}, "structure": {"cell": {"a": 5.231, "c": 5.592}, "sites": [["Ba", "1a", 0, 0, 0], ["Rh", "2d", "1/3", "2/3", 0.5], ["O", "6k", 0.3961, 0, 0.3056]], "relaxed_in": "r²SCAN", "starting_structure": "a calculated one from the Alexandria database"}, "ground_state": {"method": "r²SCAN", "program": "dft", "energy_above_hull_meV_per_atom": 38, "magnetic_order": "antiferromagnetic"}, "notes_on_the_results": {"notes": ["By Löwdin's projections, O's p orbital along the axis of Vzz holds 1.73 electrons, and the two across it 1.54 each on average. These counts move charge from anions to cations, so they compare only between sites with like neighbours, and to about 0.03 electron. In our tests an imbalance of under 0.2 electron followed the gradient poorly.", "At Ba and Rh, a coarser mesh of k-points may change the gradient by up to a quarter, or by 0.04 × 10²¹ V/m² where it is small.", "The remaining notes are on the crystal's structure and ground state.", "Against the structure on which the magnetic orders were first compared, the lowest one's relaxation shifts atoms by up to 0.07 Å.", "The ground state leaves out spin–orbit coupling, which is strong on Rh, and can change or remove the moments, and with them the order and any gap."]}, "run_times": {"this_property": ["r²SCAN single point with electric field gradients, 2 runs (18 atoms, spin-polarised): 20 s (500 k-points) and 34 s (864 k-points) on 16 vCPUs (AMD EPYC).", "r²SCAN single point (18 atoms, 500 k-points, spin-polarised): 22 s on 16 vCPUs (AMD EPYC).", "Together these used 20 vCPU-minutes."]}}